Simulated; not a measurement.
{"title": "A matched pair for the selective deposition of Mo: Mo(NtBu)₂(NMe₂)₂, with aniline as the inhibitor, on TiN(100) and on Al₂O₃", "precursor": "Mo(NtBu)₂(NMe₂)₂ [bis(tert-butylimido)bis(dimethylamido)molybdenum]", "inhibitor": "aniline", "co-reactant": "H₂ [hydrogen]", "series": ["Selective deposition: each precursor, after aniline, on two surfaces. The first is bare TiN(100), and the second is amorphous Al₂O₃ with 7.2 OH per nm²", "Selective deposition: Mo(NtBu)₂(NMe₂)₂ [bis(tert-butylimido)bis(dimethylamido)molybdenum], after each inhibitor, on two surfaces. The first is bare TiN(100), and the second is amorphous Al₂O₃ with 7.2 OH per nm²"], "method": "Plane-wave PAW DFT, on periodic slabs. Learned potentials quenched any glass and proposed the poses and paths, and r²SCAN+rVV10 refined the lowest, so it gives the structures, bond lengths and charges. The other functionals' energies are single points on those structures, with hybrids only where the slab has a gap. A lower pose or path may exist, and only a few sorts of first reaction were searched. On a layer those were up to three sorts at what is left of the surface, and one attack on the inhibitor.", "known_errors": "Such calculations failed our test of whether they predict a measured selectivity. A kinetic rule, which we fixed beforehand, turned their energies into a call of growth on one surface, on the other, or with no selectivity. It was right for 22 of 50 published cases (44%), where always saying “no selectivity” is right for 25. Of the 25 selective cases it got 6 and had 3 backwards, and it called 9 of the other 25 selective. Where all the functionals agreed it was right for 19 of 38. On 24 further cases it got 11, as does that same guess. This tests the slabs, the energies and that rule together, and says nothing of any one energy's accuracy. The simpler comparisons of rates that are given here weren't tested themselves, and neither they nor the methods' agreement should be read as a forecast of whether or where a film grows. Each surface is one small, ideal patch, which is taken to stay as it is. A rate is that of the most reactive site that was found, however scarce, so a face with few such sites can seem as reactive as one with many. Steps, grain boundaries, dirt, later reactions, the precursor's decomposition in the gas and the growth of nuclei are left out, so a ratio of first steps' rates isn't a film's selectivity. This method's transition states missed our check against measurements: r²SCAN+rVV10 put 18 of 19, mostly of small molecules on silicon and metals, lower against the gas than experiments do, and was off by 0.38 eV on average (76% of their mean size, or 3.7 decades in a rate at 250 °C), and rev-vdW-DF2 by 0.30 eV (59%). A second check judged r²SCAN+rVV10's mean errors by pass marks that we fixed beforehand. Its measurements are mostly of small molecules, and its desorptions mostly of weakly bound ones, near 200 K. The 55 free-energy barriers to desorption from metals were 22% off, mostly too high, which passes, but is no better than guessing one value for all (rev-vdW-DF2 was 30% off, mostly too low, and misses). Without Au and Ag r²SCAN+rVV10's error is 32%, which would miss. The 31 on bare oxides and graphite were 18% off, which passes (rev-vdW-DF2 was 29% off, and misses). The 20 prefactors of desorption were 1.5 decades off, mostly too high, which only just passes, but is no better than guessing one value for all. The 16 free-energy barriers to a first reaction on metals were 26% off, mostly too low, which misses (rev-vdW-DF2 was 26% off, mostly too low, and misses). The 14 free-energy barriers to a layer's decomposition on metals were 51% off, mostly too high, which misses, and is no better than guessing one value for all (rev-vdW-DF2 was 50% off, and misses). The worst was four times too high, in a perfect layer that left its fragments no free site, and 3 more layers gave no value. The 10 chances that a precursor reacts at a collision were 4.2 decades off, too high in 8, which misses, and is no better than guessing one value for all (rev-vdW-DF2 was 4.0 decades off, too high in 8, and misses). About half of those references are our estimates from the dose that saturates a face, whereas the calculation is for its best site. The 12 chances that H₂ or CH₄ reacts at a collision with a metal were 1.6 decades off, too high in 12, which passes (rev-vdW-DF2 was 1.0 decades off, too high in 10, and passes). The 43 full layers' densities were 27% off, which misses. On metals the outcome was right for 42 of 43 molecules that react on heating, and 18 of 27 that leave whole, which misses. Another 5 of its slowest cases hadn't ended. No rate was checked for a precursor of Mo, Ru or Hf, on a native oxide, or for any precursor on a layer. The Al₂O₃ slab isn't in its lowest form. The values here count from the slab as it was prepared, unless they say otherwise.", "definitions": "Energies are electronic ones, in eV, with no zero-point term. A binding energy, a top and a reaction energy count from the surface and the molecule apart, and are negative where they lie lower. A reaction's top is its highest saddle, or what stands in for one, and its products may lie higher still. Its barrier is that top above the whole molecule's bound state, as it's given. No barrier was searched between that state and the gas or a path's start, so the desorption barrier is taken as the binding's size. A reaction's values are those of the site where its path was followed, and its product may lie lower at another. A table of the fastest reaction's rates takes each method's own fastest at each temperature. Where an earlier saddle is given, though, it does lie between the gas and the bound state, and the top is the highest after it. But on a layer each reaction's way in from the gas was followed too, and gives the top where it's the harder step. A layer's loss counts from the intact layer, with any co-reactant apart. It's that of one of the better-held molecules, so a weaker one may go sooner, and the last ones later. A method that has no value for it is given r²SCAN+rVV10's in the fates. Those and the uptakes are a freshly dosed layer's, before any co-reactant. A star marks what is bound to the surface, and ·H a molecule or ligand that has taken up a hydrogen.", "rates": {"about": "Rates are by transition-state theory, from each named method's energies on r²SCAN+rVV10's structures, with a value for each temperature. The spread is the range of the methods' logarithms. rev-vdW-DF2 and optB88-vdW are close kin, so their agreement shows little. Gases are ideal, with their translation, rigid rotation, symmetry number and spin. Calculated vibrations are r²SCAN+rVV10's harmonic ones, of the whole molecule and of the surface's light atoms that it engages. A small imaginary one counts as real, and any under 50 cm⁻¹ is raised to that. Estimated vibrations come from a rule of ours, which turns a gas's rigid motions into soft vibrations and is fitted to calculated ones, so their prefactors are only typical ones. On 919 calculated states, most of them outside that fit, it misses the free energy's thermal part by 12% on average (about 13-fold in a rate at 280 °C), and by far more with bulky ligands, so it's shifted to match a like calculated state where there is one. For a bulky precursor that is bonded or reacting on an insulator's layer, that shift instead comes from fits of ours to how tightly its structure is held, made on about 4,000 calculated states. With each face left out in turn, they miss those states' thermal part by 5% on average (about threefold in a rate at 250 °C). They're less sure in the most crowded states, and at a top that is no saddle. On a conductor's layer the same fits are used, and are less sure, since they were made on insulators. They're corrected there by half of their mean miss on the clean face, for that precursor or else for others. Every site is taken to cover 0.2 nm², to match the calculated one, to ignore its neighbours and to trap each molecule that strikes it while it's empty. Desorption follows from that by detailed balance. Where an earlier saddle lies between the gas and the bound molecule, desorption has to cross that too. “At once” marks a constant over kT/h, about 10¹³ s⁻¹, where this theory fails and no spread is given. A reaction's rate is how fast an unreacted site is converted for good, if that were its only reaction. A product can fall back until its by-product leaves, or until a further step uses it up, which is assumed to take a second. Only the time that a site spends unreacted is counted, so a rate can exceed that step's. A layer's group that leaves as a molecule counts as lost only once it's in the gas. An H atom that splits off an arriving molecule on a metal is assumed not to return. The rate includes the wait for a molecule, so it can't exceed the collisions, and methods that all reach that limit may still differ on the barrier. Tunnelling, other conformers and a weakly bound molecule's free gliding are left out, so the spread isn't the whole error. These are single steps on an ideal face, and not rates of growth.", "celsius": [150, 250, 350], "pressures_Pa": {"precursor": 10, "inhibitor": 100, "co-reactant": 100}}, "surfaces": {"TiN(100)": {"is": "bare TiN(100)", "work_function_eV": {"r²SCAN+rVV10": 2.78}}, "Al₂O₃": {"is": "amorphous Al₂O₃ with 7.2 OH per nm²", "note": "This is one patch of 1.1 nm² of one glass, whose sites differ from each other and from other patches'.", "slab's_band_edges_from_the_vacuum_eV": {"r²SCAN+rVV10": {"highest_filled": -6.72, "lowest_empty": -2.13}, "HSE06-D3(BJ)": {"highest_filled": -7.6, "lowest_empty": -1.92}}}}, "precursor_on_the_clean_surfaces": {"TiN(100)": {"cell": "1.78 nm², 160 atoms before the gas, 3×3 k-points and 510 eV", "whole_molecule": {"held_by": "4 bonds between its N and the face's Ti and 1 bond between its Mo and the face's N", "shortest_distances_Å": {"its N to the face's Ti": 1.93, "its Mo to the face's N": 2.06}, "its_most_stretched_bond": "Mo–N, by 16%", "bader_charge_of_the_bound_molecule_e": -1.49, "binding_energy_eV": {"r²SCAN+rVV10": -4.38, "rev-vdW-DF2": -3.51, "optB88-vdW": -3.94, "spread": "0.87 eV (20%)"}, "vibrations": "calculated", "desorption": {"log10_prefactor_per_second_at_250_C": 24.7, "log10_rate_constant_per_second": {"r²SCAN+rVV10": [-26.5, -16.7, -10.1], "rev-vdW-DF2": [-16.2, -8.3, -3.0], "optB88-vdW": [-21.3, -12.5, -6.5], "spread": [10.3, 8.4, 7.1]}}}, "fastest_reaction_by_r²SCAN+rVV10_at_250_C": {"equation": "Mo(NtBu)₂(NMe₂)₂ → Mo(NtBu)₂(NMe₂)* + NMe₂*", "doubts": ["Some of these results are doubtful; see the notes after them."], "sort": "scission of its Mo–NMe₂ bond", "lengths_at_its_top_Å": {"Mo–N, parting": 3.7}, "bader_charge_of_the_gas's_atoms_at_its_end_e": -1.53, "reaction_energy_eV": {"r²SCAN+rVV10": -4.17, "rev-vdW-DF2": -3.3, "optB88-vdW": -3.75, "spread": "0.87 eV (21%)"}, "vibrations": "calculated", "log10_prefactor_per_second_at_250_C": 13.6, "notes_on_the_results": {"doubts": ["By r²SCAN+rVV10 at 250 °C its product mostly falls back, so its rate rests on the assumed further step, and would be higher if that is quicker."]}}, "other_reactions": [{"equation": "Mo(NtBu)₂(NMe₂)₂ → C₁₂H₂₉MoN₄* + H*, by C–H scission, with the H going to the face's N", "doubts": ["Some of these results are doubtful; see the notes after them."], "r²SCAN+rVV10": {"reaction_energy_eV": -2.49}, "notes_on_the_results": {"doubts": ["At 250 °C its product mostly falls back.", "Its product is only a shoulder just past the saddle, and no settled form of it was found."]}}]}, "Al₂O₃": {"cell": "2.22 nm², 222 atoms before the gas, 1×1 k-points and 540 eV", "doubts": ["Some of these results are doubtful; see the notes after them."], "whole_molecule": {"held_by": "1 bond between its N and the face's Al, 1 bond between its Mo and the face's O and 2 hydrogen bonds between its N and the face's H", "shortest_distances_Å": {"its N to the face's Al": 1.97, "its Mo to the face's O": 2.08, "its N to the face's H": 1.49}, "its_most_stretched_bond": "Mo–N, by 13%", "bader_charge_of_the_bound_molecule_e": 0.0, "binding_energy_eV": {"r²SCAN+rVV10": -1.76, "rev-vdW-DF2": -1.32, "optB88-vdW": -1.71, "HSE06-D3(BJ)": -1.75, "ωB97M-V": -1.79, "spread": "0.47 eV (27%)"}, "vibrations": "calculated", "desorption": {"log10_prefactor_per_second_at_250_C": 24.6, "log10_rate_constant_per_second": {"r²SCAN+rVV10": [8.3, 10.9], "rev-vdW-DF2": [9.7, 12.3, 12.8], "optB88-vdW": [5.0, 8.7, 11.3], "HSE06-D3(BJ)": [8.3, 10.9], "ωB97M-V": [4.1, 8.0, 10.7]}}}, "fastest_reaction_by_r²SCAN+rVV10_at_250_C": {"equation": "O–H* + Mo(NtBu)₂(NMe₂)₂ → O–Mo(NtBu)₂(NMe₂)* + HNMe₂ (one of its paths)", "doubts": ["Some of these results are doubtful; see the notes after them."], "sort": "exchange of its NMe₂ with the face's O–H", "lengths_at_its_top_Å": {"O–H, parting": 1.17, "H–N, forming": 1.35, "Mo–O, forming": 2.63}, "reaction_energy_with_the_by_product_in_the_gas_eV": {"r²SCAN+rVV10": -0.85, "rev-vdW-DF2": -0.6, "optB88-vdW": -0.92, "HSE06-D3(BJ)": -1.03, "ωB97M-V": -0.97, "spread": "0.43 eV (51%)"}, "the_same_with_the_product_settled_to_a_lower_form_which_the_rates_do_not_use_eV": {"r²SCAN+rVV10": -1.72, "rev-vdW-DF2": -1.39, "optB88-vdW": -1.73, "HSE06-D3(BJ)": -1.85, "ωB97M-V": -1.95, "spread": "0.56 eV (33%)"}, "desorption_barrier_of_the_by_product_eV": {"rev-vdW-DF2": 1.4, "optB88-vdW": 1.54, "HSE06-D3(BJ)": 1.38, "ωB97M-V": 1.65}, "vibrations": "calculated", "log10_prefactor_per_second_at_250_C": 15.0, "notes_on_the_results": {"doubts": ["Another proposed path, which might be lower, came to nothing in DFT."]}}, "other_reactions": [{"equation": "O–H* + Mo(NtBu)₂(NMe₂)₂ → O–Mo(NtBu)(NHtBu)(NMe₂)₂*", "doubts": ["Some of these results are doubtful; see the notes after them."], "r²SCAN+rVV10": {"earlier_saddle_on_the_way_to_the_bound_molecule_eV": -1.51, "reaction_energy_eV": -1.77}, "notes_on_the_results": {"doubts": ["At 250 °C its product mostly falls back.", "Its product is only a shoulder just past the saddle, and no settled form of it was found.", "Its path starts from a form in which a proton has moved. The one way there that DFT traced has a saddle above the rest of its path, at about -1.51 eV in r²SCAN+rVV10. The bound molecule lies behind that too, so it counts in the rate from the gas, but not in the barrier from there. Another way might be lower."]}}, {"equation": "O–H* + Mo(NtBu)₂(NMe₂)₂ → O–Mo(NtBu)₂(NMe₂)* + HNMe₂ (one of its paths)", "doubts": ["Some of these results are doubtful; see the notes after them."], "r²SCAN+rVV10": {"reaction_energy_with_the_by_product_in_the_gas_eV": -0.19, "the_same_with_the_product_settled_to_a_lower_form_which_the_rates_do_not_use_eV": -1.03}, "notes_on_the_results": {"doubts": ["No barrier was found.", "Its rate has the by-product leave before the product takes its settled form. If the two go together, the reaction may last more readily than its rate says, by up to 2.6 decades in r²SCAN+rVV10 at 250 °C."]}}], "notes_on_the_results": {"doubts": ["One of the face's protons moved to, or well towards, another atom under the bound molecule. The binding includes that, and no barrier to it was searched for.", "D3's coefficients for Mo switch near these structures, by a step of about 0.13 eV for each such atom, so HSE06-D3(BJ)'s values are less sure."]}}}, "inhibitor_on_the_clean_surfaces": {"TiN(100)": {"cell": "1.16 nm², 104 atoms before the gas, 3×3 k-points and 510 eV", "whole_molecule": {"held_by": "1 bond between its N and the face's Ti", "shortest_distances_Å": {"its N to the face's Ti": 2.37}, "bader_charge_of_the_bound_molecule_e": -0.05, "binding_energy_eV": {"r²SCAN+rVV10": -1.35, "rev-vdW-DF2": -1.16, "optB88-vdW": -1.31, "spread": "0.19 eV (14%)"}, "vibrations": "calculated", "desorption": {"log10_prefactor_per_second_at_250_C": 17.6, "log10_rate_constant_per_second": {"r²SCAN+rVV10": [2.8, 5.7, 7.6], "rev-vdW-DF2": [5.0, 7.5, 9.1], "optB88-vdW": [3.2, 6.0, 7.9], "spread": [2.2, 1.8, 1.5]}}}, "fastest_reaction_by_r²SCAN+rVV10_at_250_C": {"equation": "aniline → NHPh* + H*, by N–H scission, with the H going to the face's N", "doubts": ["Some of these results are doubtful; see the notes after them."], "sort": "scission of its N–H bond at the face's N", "lengths_at_its_top_Å": {"N–H, parting": 1.37, "H–N, forming": 1.25}, "bader_charge_of_the_gas's_atoms_at_its_end_e": -0.31, "reaction_energy_eV": {"r²SCAN+rVV10": -0.71, "rev-vdW-DF2": -0.42, "optB88-vdW": -0.57, "spread": "0.29 eV (41%)"}, "vibrations": "calculated and estimated", "log10_prefactor_per_second_at_250_C": 12.7, "notes_on_the_results": {"doubts": ["By r²SCAN+rVV10 at 250 °C its H could return within a second, so its rate holds only if that H is carried off."]}}, "other_reactions": [{"equation": "aniline → C₆H₆N* + H*, by C–H scission, on the face's metal atoms", "doubts": ["Some of these results are doubtful; see the notes after them."], "r²SCAN+rVV10": {"reaction_energy_eV": -0.55}, "notes_on_the_results": {"doubts": ["Its reaction energy is that of a lower form of the product, to which no way was calculated."]}}, {"equation": "aniline → C₆H₆N* + H*, by C–H scission, with the H going to the face's N", "r²SCAN+rVV10": {"reaction_energy_eV": -0.03}, "notes_on_the_results": {"doubts": ["At 250 °C its product mostly falls back."]}}]}, "Al₂O₃": {"cell": "1.11 nm², 111 atoms before the gas, 1×1 k-points and 540 eV", "whole_molecule": {"held_by": "1 bond between its N and the face's Al", "shortest_distances_Å": {"its N to the face's Al": 2.1}, "its_most_stretched_bond": "N–C, by 3%", "bader_charge_of_the_bound_molecule_e": 0.04, "binding_energy_eV": {"r²SCAN+rVV10": -1.44, "rev-vdW-DF2": -1.32, "HSE06-D3(BJ)": -1.51, "ωB97M-V": -1.55}, "vibrations": "calculated", "desorption": {"log10_prefactor_per_second_at_250_C": 18.0, "log10_rate_constant_per_second": {"r²SCAN+rVV10": [2.4, 5.4, 7.4], "rev-vdW-DF2": [6.6, 8.4], "optB88-vdW": [1.5, 6.8], "HSE06-D3(BJ)": [1.7, 4.8, 6.9], "ωB97M-V": [6.6]}}}, "fastest_reaction_by_r²SCAN+rVV10_at_250_C": {"equation": "OH* + aniline → NHPh* + H₂O", "sort": "condensation of its N–H with the face's O–H group", "lengths_at_its_top_Å": {"N–H, parting": 1.31, "H–O, forming": 1.21, "Al–N, forming": 1.96}, "reaction_energy_with_the_by_product_in_the_gas_eV": {"r²SCAN+rVV10": 0.28, "rev-vdW-DF2": 0.31, "optB88-vdW": 0.21, "HSE06-D3(BJ)": 0.16, "ωB97M-V": 0.24, "spread": "0.15 eV (54%)"}, "the_same_with_the_product_settled_to_a_lower_form_which_the_rates_do_not_use_eV": {"r²SCAN+rVV10": 0.14, "rev-vdW-DF2": 0.18, "optB88-vdW": 0.05, "HSE06-D3(BJ)": -0.06, "ωB97M-V": 0.05, "spread": "0.24 eV (171%)"}, "desorption_barrier_of_the_by_product_eV": {"r²SCAN+rVV10": 0.61, "rev-vdW-DF2": 0.57, "optB88-vdW": 0.6, "HSE06-D3(BJ)": 0.6, "ωB97M-V": 0.57, "spread": "0.04 eV (7%)"}, "vibrations": "calculated", "log10_prefactor_per_second_at_250_C": 12.6}, "other_reactions": [{"equation": "aniline → NHPh* + H*, by N–H scission", "r²SCAN+rVV10": {"reaction_energy_eV": -0.71}, "notes_on_the_results": {"doubts": ["At 250 °C its product mostly falls back."]}}]}}, "inhibitor_layers": {"TiN(100)": {"form": "a layer of C₆H₆N from aniline, held by N–Ti bonds (aniline → C₆H₆N* + ½ H₂)", "doubts": ["Some of these results are doubtful; see the notes after them."], "molecules_in_the_cell": 8, "height_Å": 6.5, "bonds_to_the_face": {"N–Ti": {"for_each_molecule": 1.0, "mean_Å": 1.97}}, "share_of_the_face_hidden_from_above": 0.92, "widest_opening_from_above_Å": 0.9, "widest_opening_with_one_missing_Å": 2.0, "energy_of_adding_the_first_eV": {"r²SCAN+rVV10": -1.27, "rev-vdW-DF2": -0.99, "optB88-vdW": -1.19, "spread": "0.28 eV (22%)"}, "loss_by_H₂": {"equation": "C₆H₆N* + H₂ → aniline + H*", "note": "In r²SCAN+rVV10 its top is crossed far faster than this, and the rate is set by the escape of what leaves.", "reaction_energy_with_the_by_product_adsorbed_eV": {"r²SCAN+rVV10": -0.02, "rev-vdW-DF2": 0.06, "optB88-vdW": 0.09, "spread": "0.11 eV"}, "reaction_energy_with_the_by_product_in_the_gas_eV": {"r²SCAN+rVV10": 1.66, "optB88-vdW": 1.86}, "vibrations": "calculated", "log10_rate_per_molecule_per_second": {"r²SCAN+rVV10": [-11.3, -7.4, -4.8], "rev-vdW-DF2": [-10.7, -6.9], "optB88-vdW": [-13.8, -9.4, -6.5]}}, "notes_on_the_results": {"doubts": ["The program warned of the cell with 4 molecules (density in vacuum).", "The program warned of the cell with 5 molecules (density in vacuum).", "The program warned of the cell with 6 molecules (density in vacuum).", "The program warned of the cell with 7 molecules (density in vacuum).", "The program warned of the cell with 8 molecules (density in vacuum).", "The program warned of the cell with 9 molecules (density in vacuum).", "The program warned of the layer with a hole (density in vacuum)."]}}, "Al₂O₃": {"form": "a layer of C₆H₆N from aniline, held by N–Al bonds, in place of some of the face's OH (aniline + OH* → C₆H₆N* + H₂O)", "molecules_in_the_cell": 5, "bonds_to_the_face": {"N–Al": {"for_each_molecule": 1.4, "mean_Å": 1.93}}, "hydrogen_bonds": {"the face's O–H to its N": {"for_each_molecule": 0.4, "mean_Å": 2.1}}, "share_of_the_face_hidden_from_above": 0.94, "widest_opening_from_above_Å": 1.5, "widest_opening_with_one_missing_Å": 2.7, "face's_protons_left_in_the_cell": {"O–H": 3}, "energy_of_adding_the_first_eV": {"r²SCAN+rVV10": 0.14, "rev-vdW-DF2": 0.19, "optB88-vdW": 0.05, "HSE06-D3(BJ)": -0.06, "ωB97M-V": 0.06, "spread": "0.25 eV (179%)"}, "loss_by_heat": {"equation": "C₆H₆N* + H* → aniline", "doubts": ["Some of these results are doubtful; see the notes after them."], "note": "In r²SCAN+rVV10 its top is crossed far faster than this, and the rate is set by the escape of what leaves.", "reaction_energy_with_the_by_product_adsorbed_eV": {"r²SCAN+rVV10": -0.53, "rev-vdW-DF2": -0.49, "optB88-vdW": -0.52, "HSE06-D3(BJ)": -0.57, "ωB97M-V": -0.64, "spread": "0.15 eV (28%)"}, "reaction_energy_with_the_by_product_in_the_gas_eV": {"r²SCAN+rVV10": 1.11, "rev-vdW-DF2": 1.03, "optB88-vdW": 1.32, "HSE06-D3(BJ)": 1.11, "ωB97M-V": 1.23, "spread": "0.29 eV (26%)"}, "vibrations": "calculated", "log10_rate_per_molecule_per_second": {"r²SCAN+rVV10": [0.8, 4.2, 6.6], "rev-vdW-DF2": [2.2, 5.4, 7.5], "optB88-vdW": [-1.5, 2.4, 5.0], "HSE06-D3(BJ)": [0.4, 6.3], "ωB97M-V": [-1.8, 2.1, 4.8]}, "notes_on_the_results": {"doubts": ["The layer is crowded, in that its weakest molecule gains 0.3 eV less than a lone one in r²SCAN+rVV10. Any one molecule's loss can relieve that, so a fast loss may only thin the layer."]}}, "loss_by_H₂": {"equation": "C₆H₆N* + H₂ → aniline + H*", "doubts": ["Some of these results are doubtful; see the notes after them."], "reaction_energy_with_the_by_product_in_the_gas_eV": {"r²SCAN+rVV10": 1.55, "rev-vdW-DF2": 1.4, "optB88-vdW": 1.68, "ωB97M-V": 1.68}, "vibrations": "calculated", "log10_rate_per_molecule_per_second": {"r²SCAN+rVV10": [-16.8, -12.8, -10.2], "rev-vdW-DF2": [-16.6, -12.7, -10.0], "optB88-vdW": [-16.9, -12.9, -10.2], "HSE06-D3(BJ)": [-17.0, -13.0, -10.3], "ωB97M-V": [-18.5, -14.3, -11.4], "spread": [1.9, 1.4]}, "notes_on_the_results": {"doubts": ["The layer is crowded, in that its weakest molecule gains 0.3 eV less than a lone one in r²SCAN+rVV10. Any one molecule's loss can relieve that, so a fast loss may only thin the layer."]}}, "notes_on_the_results": {"doubts": ["At 200 °C, with the inhibitor at 100 Pa and what it gives off at 0.1 Pa, this layer's free energy is about 1.2 eV a cell above that of the clean face, by r²SCAN+rVV10 and a lone molecule's thermal terms. So it would fill only with more of the inhibitor, or less of that gas."]}}}, "precursor_on_a_full_layer": {"TiN(100)": {"cell": "1.78 nm², with 264 atoms in the slab and its layer, 2×2 k-points and a cutoff of 510 eV", "not_searched": ["The clean face's reaction Mo(NtBu)₂(NMe₂)₂ → C₁₂H₂₉MoN₄* + H*, by C–H scission, with the H going to the face's N wasn't searched here."], "whole_molecule": {"held_by": "no bond or hydrogen bond, going by distances", "shortest_distances_Å": {"its H to an inhibitor's H": 2.27}, "height_of_its_Mo_above_the_undisturbed_layer's_highest_heavy_atom_Å": 4.3, "bader_charge_of_the_bound_molecule_e": 0.01, "binding_energy_eV": {"r²SCAN+rVV10": -0.71, "rev-vdW-DF2": -0.62, "optB88-vdW": -0.94, "spread": "0.32 eV (45%)"}, "vibrations": "estimated", "desorption": {"log10_rate_constant_per_second": {"r²SCAN+rVV10": [12.5, "at once", "at once"], "rev-vdW-DF2": ["at once", "at once", "at once"], "optB88-vdW": [9.8, 11.7, 13.0]}}}}, "Al₂O₃": {"note": "These take the layer as given, though r²SCAN+rVV10 doesn't show it to stay at 150 or 250 or 350 °C.", "cell": "1.11 nm², with 166 atoms in the slab and its layer, 1×1 k-points and a cutoff of 540 eV", "doubts": ["Some of these results are doubtful; see the notes after them."], "not_searched": ["The clean face's reaction O–H* + Mo(NtBu)₂(NMe₂)₂ → O–Mo(NtBu)(NHtBu)(NMe₂)₂* wasn't searched here."], "whole_molecule": {"held_by": "no bond or hydrogen bond, going by distances", "shortest_distances_Å": {"its Mo to an inhibitor's H": 3.18}, "bader_charge_of_the_bound_molecule_e": 0.01, "binding_energy_eV": {"r²SCAN+rVV10": -0.81, "rev-vdW-DF2": -0.72, "optB88-vdW": -1.11, "HSE06-D3(BJ)": -0.88, "ωB97M-V": -0.94, "spread": "0.39 eV (48%)"}, "vibrations": "estimated", "desorption": {"log10_rate_constant_per_second": {"r²SCAN+rVV10": [11.4, "at once", "at once"], "rev-vdW-DF2": [12.4, "at once", "at once"], "optB88-vdW": [7.9, 10.2, 11.7], "HSE06-D3(BJ)": [10.6, 12.4, "at once"], "ωB97M-V": [9.8, 11.7, 13.0], "spread": [null, null]}}}, "notes_on_the_results": {"doubts": ["The bound precursor comes within 2.5 Å of its periodic image, so its energy includes that contact."]}}}, "precursor_on_a_layer_with_one_molecule_missing": {"TiN(100)": {"cell": "1.78 nm², with 251 atoms in the slab and its layer, 2×2 k-points and a cutoff of 510 eV", "not_searched": ["The clean face's reaction Mo(NtBu)₂(NMe₂)₂ → C₁₂H₂₉MoN₄* + H*, by C–H scission, with the H going to the face's N wasn't searched here."], "whole_molecule": {"held_by": "no bond or hydrogen bond, going by distances", "shortest_distances_Å": {"its H to an inhibitor's H": 2.08}, "bader_charge_of_the_bound_molecule_e": -0.02, "binding_energy_eV": {"r²SCAN+rVV10": -0.74, "rev-vdW-DF2": -0.63, "optB88-vdW": -1.02, "spread": "0.39 eV (53%)"}, "vibrations": "estimated", "desorption": {"log10_rate_constant_per_second": {"r²SCAN+rVV10": [12.3, "at once", "at once"], "rev-vdW-DF2": ["at once", "at once", "at once"], "optB88-vdW": [8.9, 11.0, 12.4]}}}, "fastest_reaction_by_r²SCAN+rVV10_at_250_C": {"equation": "[C₆H₅N]H* + Mo(NtBu)₂(NMe₂)₂ → [C₆H₅N]Mo(NtBu)₂(NMe₂)* + HNMe₂, where the inhibitor's group is in square brackets", "sort": "an attack at the inhibitor's own N–H", "lengths_at_its_top_Å": {"N–H, parting": 1.3, "H–N, forming": 1.27, "Mo–N, forming": 3.95}, "reaction_energy_with_the_by_product_in_the_gas_eV": {"r²SCAN+rVV10": 1.54, "rev-vdW-DF2": 1.79, "optB88-vdW": 1.36, "spread": "0.43 eV (28%)"}, "vibrations": "estimated", "log10_prefactor_per_second_at_250_C": 11.0, "notes_on_the_results": {"doubts": ["In DFT its products didn't keep the equation's bonds while they lay together on the surface, so only their energy apart is given."]}}}, "Al₂O₃": {"note": "These take the layer as given, though r²SCAN+rVV10 doesn't show it to stay at 150 or 250 or 350 °C.", "cell": "1.11 nm², with 155 atoms in the slab and its layer, 1×1 k-points and a cutoff of 540 eV", "doubts": ["Some of these results are doubtful; see the notes after them."], "not_searched": ["The clean face's reaction O–H* + Mo(NtBu)₂(NMe₂)₂ → O–Mo(NtBu)(NHtBu)(NMe₂)₂* wasn't searched here."], "whole_molecule": {"held_by": "no bond or hydrogen bond, going by distances", "shortest_distances_Å": {"its H to an inhibitor's H": 2.25}, "height_of_its_Mo_above_the_undisturbed_layer's_highest_heavy_atom_Å": 3.3, "bader_charge_of_the_bound_molecule_e": -0.01, "binding_energy_eV": {"r²SCAN+rVV10": -0.86, "rev-vdW-DF2": -0.74, "optB88-vdW": -1.14, "HSE06-D3(BJ)": -0.92, "ωB97M-V": -0.97, "spread": "0.40 eV (47%)"}, "vibrations": "estimated", "desorption": {"log10_prefactor_per_second_at_250_C": 19.7, "log10_rate_constant_per_second": {"r²SCAN+rVV10": [10.8, 12.5, "at once"], "rev-vdW-DF2": [12.2, "at once", "at once"], "optB88-vdW": [7.4, 9.8, 11.4], "HSE06-D3(BJ)": [10.1, 12.0, "at once"], "ωB97M-V": [9.4, 11.4, 12.7], "spread": [4.8, null, null]}}}, "fastest_reaction_by_r²SCAN+rVV10_at_250_C": {"equation": "[C₆H₅N]H* + Mo(NtBu)₂(NMe₂)₂ → [C₆H₅N]Mo(NtBu)₂(NMe₂)* + HNMe₂, where the inhibitor's group is in square brackets", "sort": "an attack at the inhibitor's own N–H", "lengths_at_its_top_Å": {"N–H, parting": 1.83, "H–N, forming": 1.05, "Mo–N, forming": 2.72}, "reaction_energy_with_the_by_product_in_the_gas_eV": {"r²SCAN+rVV10": 1.25, "optB88-vdW": 1.09, "HSE06-D3(BJ)": 1.21, "ωB97M-V": 0.88}, "desorption_barrier_of_the_by_product_eV": "The products lie under 0.1 eV higher apart than where the path ended, which may be a strained state.", "vibrations": "estimated", "log10_prefactor_per_second_at_250_C": 7.8}, "notes_on_the_results": {"doubts": ["The bound precursor comes within 2.4 Å of its periodic image, so its energy includes that contact."]}}}, "comparison": {"about": "These are calculated steps on ideal slabs, and no forecast of whether or where a film grows, even where the methods agree. A rule that we built on such steps called 22 of 50 published cases of selective deposition rightly (44%), where always saying “no selectivity” gets 25. What follows comes from the same states as the rates above. The precursor's uptake is how often an empty site gains it for at least a second. Where the bound molecule stays that long, every collision is assumed to count, less any that a calculated saddle before that state turns back. Otherwise it's the collisions times the chance of its likeliest reaction that leaves its central atom there. It has a range where a product can fall back or carry that atom off, or where the whole molecule, if it ignored its neighbours, would fill most sites but leaves within a second, as the further step that uses that state up takes a second or no time. Where r²SCAN+rVV10 has a by-product leave within that second, its calculated exit is the further step, and gives no range. By our own criterion the inhibitor stays where a lone molecule takes the layer's form within 100 s at 100 Pa, and then can't return to the gas within a second. A form that loses an H to a metal, or an acidic one to a bare metallic nitride's N or a metal's adsorbed O (whose hop to the metal is assumed), stays instead unless it's over 0.2 eV uphill in free energy, with that H adsorbed or gone as H₂ at 0.1 Pa, and always where we lack the H's energy. The layer is then taken to be complete, unless heat removes one of its molecules, or takes one over the top of a scission on a metal (other than a β hydrogen's), within a second, which may only thin it, and the precursor then has no rate. Nor has it where a form that wouldn't last crosses such a top, or loses one of two fragments other than H, sooner than it returns to the gas. Otherwise, where no form stays the surface is taken to be clean, though a few molecules may still break there, and where only another form does, whose layer wasn't calculated, the precursor has no rate. A layer is full by our own cut-off on what a further molecule gains, and a missing molecule's site is as it was before the inhibitor came. Further bonds, cross-links and reactions of a molecule's leftover ligands are left out, and only a few sorts of loss were searched. A form that has given off a by-product is assumed not to return, though on a hydroxylated oxide it might, by taking a neighbouring OH's proton.", "the_inhibitor's_fate": {"TiN(100)": {"note": "These leave out its decomposition, which has no calculated rate.", "r²SCAN+rVV10": ["stays unless it decomposes", "stays unless it decomposes", "stays unless it decomposes"], "rev-vdW-DF2": ["stays unless it decomposes", "stays unless it decomposes", "stays unless it decomposes"], "optB88-vdW": ["stays unless it decomposes", "stays unless it decomposes", "stays unless it decomposes"]}, "Al₂O₃": {"r²SCAN+rVV10": ["reacts too slowly to stay", "thins or decomposes", "thins or decomposes"], "rev-vdW-DF2": ["reacts too slowly to stay", "reacts too slowly to stay", "reacts too slowly to stay"], "optB88-vdW": ["reacts too slowly to stay", "thins or decomposes", "thins or decomposes"], "HSE06-D3(BJ)": ["reacts too slowly to stay", "thins or decomposes", "thins or decomposes"], "ωB97M-V": ["reacts too slowly to stay", "reacts too slowly to stay", "thins or decomposes"]}}, "log10_of_the_precursor's_uptake_on_TiN(100)_over_that_on_Al₂O₃": {"without the inhibitor": {"r²SCAN+rVV10": [0.0, 0.0, 0.6], "rev-vdW-DF2": [0.2, "0.3 to 1.6", "1.8 to 2.8"], "optB88-vdW": [0.0, 0.0, 0.2], "spread": [0.2, 2.6]}}, "at_250_C": {"the inhibitor": "By r²SCAN+rVV10, on TiN(100) the inhibitor stays unless it decomposes, and on Al₂O₃ it thins or decomposes. On TiN(100) the layer's form lasts only if the H that it loses is carried off. On TiN(100) no rate is given for the layer's loss by heat. On Al₂O₃ heat removes a better-held molecule of the layer in about 10^-4 s (C₆H₆N* + H* → aniline, +1.1 eV). What that leaves can differ from the calculated gap. By rev-vdW-DF2 and ωB97M-V, on Al₂O₃ it reacts too slowly to stay.", "without the inhibitor": "By r²SCAN+rVV10, on TiN(100) the precursor binds by 4.4 eV and stays, and is assumed to be taken up at every collision, which is an upper limit, as any barrier on its way in is left out. On Al₂O₃ the precursor is taken up by reacting (O–H* + Mo(NtBu)₂(NMe₂)₂ → O–Mo(NtBu)₂(NMe₂)* + HNMe₂ (one of its paths)), at about 10^4 s⁻¹. Its calculated uptake is within tenfold on the two by r²SCAN+rVV10 and optB88-vdW, but left undecided between the two by rev-vdW-DF2. It's over 1 s⁻¹ on both by all 3 methods."}}}